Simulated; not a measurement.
{"formula": "K2MgSiSe4", "space_group": "I-42m", "property": "orbital make-up of the electronic states", "method": {"name": "r²SCAN+rVV10, with Löwdin's projections of the states", "program": "our DFT code", "known_error": "In our tests on 61 crystals, our DFT code and VASP agreed within 0.05 eV on a centre and 1 point on a share nine times in ten, but another choice of orbitals often changes a share by 10 to 60% of itself, and typically moves a centre by 0.1 eV, or by 0.3 for an early metal's d and 0.7 for a metal's p."}, "notes": ["Our DFT code projects the states on free atoms' orbitals, made orthogonal by Löwdin's method, and our own script averages over energy, so counts and shares are approximate.", "A shell's centre is the mean energy of the middle 80% of its filled states, over all its element's atoms, and its marks are the means around their 10% and 90% points. Its count includes its share of the bonds, so a formally empty shell has one too.", "Energies are from the valence-band top, and states are counted down to −17 eV. A shell may have gaps between its marks, so its centre is a mean and needn't be a level. Weight in a distant band can pull a mark far out, and the centre too.", "The shares of the highest filled and the lowest empty state are means over any states that are degenerate with them. Those within 0.3 eV can differ, since a flatter band nearby can outweigh that state.", "These states are calculated without spin–orbit coupling, which would split Se 4p.", "The remaining notes are on the crystal's structure and ground state.", "The gap in r²SCAN+rVV10 is typically 20 to 30% too narrow, by our tests."], "caution": "Some of these results are doubtful; see the notes after them.", "structure": {"cell": {"a": 7.957, "c": 6.565}, "sites": [["K", "4c", 0, 0.5, 0], ["Mg", "2a", 0, 0, 0], ["Si", "2b", 0, 0, 0.5], ["Se", "8i", 0.1607, 0.1607, 0.2836]], "relaxed_in": "r²SCAN+rVV10", "starting_structure": "a calculated one, made by putting other elements into a structure from the Materials Project or the Crystallography Open Database and relaxing it with the learned potential PET-OMat"}, "values": {"filled_shells": {"K 3p": {"electrons_per_atom": 6.0, "centre_eV": -13.23, "lower_mark_eV": -13.6, "upper_mark_eV": -12.9}, "Si 3p": {"electrons_per_atom": 2.3, "centre_eV": null, "lower_mark_eV": null, "upper_mark_eV": -2.4}, "Se 4p": {"electrons_per_atom": 4.9, "centre_eV": -1.57, "lower_mark_eV": -4.0, "upper_mark_eV": -0.4}}, "shares_within_0.3_eV_of_the_valence_band_top_percent": {"Se 4p": 97, "the rest": 3}, "shares_within_0.3_eV_of_the_conduction_band_bottom_percent": {"Se 4p": 42, "Si 3p": 1, "the rest": 58}, "shares_of_the_highest_filled_state_percent": {"Se 4p": 99, "the rest": 1}, "shares_of_the_lowest_empty_state_percent": {"Se 4p": 40, "the rest": 60}}, "ground_state": {"method": "r²SCAN+rVV10", "program": "our DFT code", "energy_above_hull_meV_per_atom": 0, "magnetic_order": "none"}, "notes_on_the_results": {"notes": ["Part of Si 3p lies far down, among the s bands, which pull its lower mark down to −12.0 eV, and can pull its centre too, which comes out at −5.39 eV, so neither is given as a value.", "The highest energy at which K 3p holds most of the states is −12.88 eV, with no empty range between that and the next filled states.", "The rest of the states lies in shells that aren't named, such as most elements' outer s, or in no orbital, as between the atoms. At the conduction-band bottom it is so large that the named shells are a poor description. Most metals' empty p shells aren't projected on, so their neighbours' counts and shares take in part of that weight."]}, "run_times": {"this_property": ["Our DFT code, r²SCAN+rVV10 single point with density of states (8 atoms, 5×5×5 k-mesh, 11×11×11 k-mesh for the density of states): 30 s on 16 vCPUs (Intel Xeon)."]}}